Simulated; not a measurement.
{"defect": "a vacancy of O", "passivant": "2 H", "place": "1.5 Å into the amorphous Si₄O₅N₂ from interface 1, Si(001) under Si₄O₅N₂", "stack": "Si₄O₅N₂ on Si(001)", "series": ["the passivants of one O vacancy (at O231, a vacancy of O) in a stack of Si₄O₅N₂ on Si(001), by the passivant", "2 H at the O vacancy of amorphous Si₄O₅N₂ in a stack of Si₄O₅N₂ on Si(001), by its depth at interface 1, Si(001) under Si₄O₅N₂"], "model": "The clean cell has 236 atoms and is 11.5 × 11.5 Å in the plane. It repeats 18 Å of Si and 11 Å of amorphous Si₄O₅N₂, with no vacuum. In the plane the Si has r²SCAN's lattice constant (a = 5.444 Å). The film is one small, fully bonded network of about 2.4 g/cm³, which stands in for the glass. The channel's atoms with one, two and three bonds to O or N number 4, 4 and 1 at interface 1, and 4, 5 and 3 at interface 2. The cell is one of 48 networks that were annealed by switching bonds under a model of springs, with six H atoms on chosen sorts of site. The learned potential PET-MAD relaxed the lowest, and r²SCAN chose among eight for a low energy, a clean gap, a small field in the channel and a usual density. The cell was aged until 47 anneals and pushes with PET-MAD proposed nothing that r²SCAN put 0.01 eV lower. r²SCAN then relaxed its atoms and its period. A real interface has many local structures, and this is only one.", "method": "Plane-wave PAW DFT in our DFT code, with waves that fade out about a cutoff of 510 eV and end at 561, the one k-point (¼, ¼, ¼) and 0.01 eV of Gaussian smearing. The meta-GGA r²SCAN and the screened hybrid HSE06 each relaxed all the atoms, at a fixed lattice. The learned potential PET-MAD, which knows no charge, relaxed 48 starts of the bare defect and 54 with the passivant, and proposed their forms. Rough neutral single points, and then the relaxed states' orbitals, suggested which charges could be stable with the Fermi level between about -1.6 and 2.7 eV on HSE06's scale below. No charge past ±4 was tried, nor past ±2 in a cell that differs from the clean one only by an O atom or an added H. r²SCAN relaxed the likeliest forms, and any that were built by rule, with the charge +2 or 0 when bare and +2, +1 or 0 with the passivant. In each charge that the bare defect or the passivated one held, it also relaxed any new form among the lowest two that another learned potential found from those forms and 32 or more distortions. For the bare and the passivated defect that search had two rounds, whose starts and forms are counted together, repeats included. The second had more and other distortions, and handed up to twice as many forms to r²SCAN. HSE06 relaxed the lowest of them, and further starts. Each charge's lowest state was then solved again with a free spin and a search for lower electronic states. A charge counts only if it stays at the defect, and its periodic images are removed by this study's own solution of Komsa and Pasquarello's model for layered dielectrics. The single points are only of the charges that HSE06 holds. So small a cell can't show a shallow level. A layer's band edges are calculated apart, in the same functional on a k-mesh, and lined up by the potential at its inner atoms. They are the bulk material's, and lack a thin layer's confinement, though a monolayer's are those of the lone sheet. A crystal's have r²SCAN's shift from spin–orbit coupling, which nothing else has, and a glass's lie in the tails of its bands. No energy has vibrations or temperature.", "known_errors": "Against 10 measured activation energies of H₂'s reaction with dangling bonds and of the H's loss, with zero-point terms, HSE06 was 0.35 eV off on average (16% of their size). That missed our marks, but beat predicting no change between like cases. The others' mean misses were: HISS 0.36 eV (17%), r²SCAN 0.39 eV (18%). At the Si and Ge of a channel, its barriers counted from H₂ in the gas were on average 0.33 eV too low (21%), and its energies to free an H atom 0.48 eV too high (18%). Some of the measured barriers count from H₂ dissolved in the oxide, which could move that first error by 0.1 eV (6%) either way. Those are all in Si, SiGe, SiC or SiO₂, and no other material's, passivant's or step's energy was checked. r²SCAN's anharmonic X–H stretches were on average 2.6% from 12 measured ones, some of them on free surfaces. That failed our check, as it did no better between like cases than predicting no change. Against 10 measured levels of dangling bonds at Si and SiC under SiO₂, HSE06 was 0.58 eV off on average (28% of the gap). That failed our check, as it did no better between like cases than predicting no change. On Si its +1/0 levels were on average 0.31 eV too low (28%), and its 0/−1 levels 0.13 eV too high (12%). On SiC those of a C adatom over a second-layer C, which may not be the measured centre, were 2.01 eV too high (62%). Against 46 measured levels of main-group defects in bulk crystals, placed in the middle of such stacks' channels, HSE06 gave a value for 43, and was 0.13 eV off on average (7% of the gap). That missed our marks, but beat predicting no change between like cases. Against 24 measured levels of transition metals placed likewise, HSE06 was 0.18 eV off on average (13% of the gap). That passed our check. Against 9 measured levels in insulators, which are less surely assigned, HSE06 gave a value for 7, and was 0.54 eV off on average (8% of the insulator's calculated gap), mostly too low. That missed our marks, but beat predicting no change between like cases. Against 36 measured valence offsets at insulators, HSE06 was 0.73 eV off on average (36% of their size), mostly too low. That missed our marks, but beat predicting no change between like cases. HSE06's isotropic hyperfine couplings were a median of 22% from 9 measured ones. That missed our marks, but beat predicting no change between like cases. A 4×4 k-mesh moved r²SCAN's formation energies of seven defects by up to 0.03 eV (about 1%) in a stack on Si that is 12 Å wide, and a Si vacancy's by 0.18 eV (about 5%) in one of 11 Å. The search for forms had one round unless the method says two, and it can miss a lower one, above all in a glass. After one round, a harder search put some charge over 0.1 eV lower in r²SCAN in 18 of 70 random defects, by 0.55 eV on average (19% of those formation energies) and up to 1.3. After two, a third round did so in 8 of 50 others, by 0.47 eV on average (23% of those formation energies) and up to 1.0. A state with fewer than two unpaired electrons had our DFT code's light search for lower electronic states, and its standard one lowered none of 180 such states. In 139 defects, VASP's r²SCAN levels on the same structures differed by 0.02 eV on average (0.8% of the first layer's HSE06 gap). In 73 cases drawn at random, a wider search from another seed found a passivated form over 0.1 eV lower in r²SCAN for 21, by up to 3.44 eV (74% of its binding energy). In 69 cases, VASP's r²SCAN binding energy on the same structures differed by 0.03 eV on average (0.5%).", "notes": ["In HSE06's charge +2 the passivant has left the vacancy's neighbours, and bonds only to N131 and N128. That charge's energies and levels are those of the open vacancy with the passivant beside it.", "The lone interstitial: In HSE06's charge +1 it brings the new bond N138–H237. In HSE06's charge −1 it brings the new bond Si176–H237.", "Bare: Other charges were tried only in r²SCAN, which gave none that HSE06 took up. This cell can't show a shallow level.", "Bare: The defect may have further levels in its own layer's wider gap, since a charge whose orbital lies in the bands of Si can't be kept on it here.", "With the passivant: The defect may have further levels in its own layer's wider gap, since a charge whose orbital lies in the bands of Si can't be kept on it here.", "With the passivant: In charge +1 it lies 2.9 Å into the amorphous Si₄O₅N₂ from interface 1, Si(001) under Si₄O₅N₂.", "With the passivant: At a level outside the gap of Si, one of the two charges would in time give its carrier to those bands. It stays at the defect here, since this thin cell's gap is wider or its own atoms hold it."], "conventions": "Edges, levels and orbitals count from each functional's own valence edge of Si, where that layer comes nearest to the bare defect, though a lone interstitial inside that layer counts from the edge at its own place. A built-in field makes that edge vary with depth, which moves any energy that changes the charge. A binding energy is what it takes to remove the passivant, and a reaction energy is negative where passivation gives energy off. An energy at an edge or at mid-gap has the Fermi level there in Si, and each defect in its lowest held charge. Atoms keep their numbers in the clean stack, added ones follow those, and z runs across the layers. Each near atom is at its periodic image nearest the defect, so a bond may cross the cell's edge. An IAO charge is an atom's charge in our DFT code's intrinsic atomic orbitals.", "band_edges_eV": {"HSE06": {"Si": {"valence": 0.0, "conduction": 1.13}, "amorphous Si₄O₅N₂": {"valence": -2.45, "conduction": 3.56}}, "HISS": {"Si": {"valence": 0.0, "conduction": 1.41}, "amorphous Si₄O₅N₂": {"valence": -2.77, "conduction": 4.09}}, "TASK": {"Si": {"valence": 0.0, "conduction": 1.0}, "amorphous Si₄O₅N₂": {"valence": -2.33, "conduction": 4.29}}, "r²SCAN": {"Si": {"valence": 0.0, "conduction": 0.76}, "amorphous Si₄O₅N₂": {"valence": -2.05, "conduction": 2.99}}, "G₀W₀ from HSE06, in the bulk crystal, on HSE06's scale, with no like correction to the defect's levels": {"known_error": "G₀W₀'s edges aren't shown to be better than the hybrids'. It has no vertex terms or vibrations, its gap of Si is 1.41 eV, or 26% over the 1.12 measured at room temperature, and a start from r²SCAN made seven crystals' gaps 6 to 15% narrower.", "Si": {"valence": -0.55, "conduction": 0.86}}}, "binding_energy_eV": {"against 2 free H atoms": {"with both in charge 0": {"HSE06": 4.66, "HISS": 4.81, "r²SCAN": 4.83}, "at the valence edge": {"HSE06": 4.66, "HISS": 4.81, "r²SCAN": 4.83}, "at mid-gap": {"HSE06": 4.66, "HISS": 4.81, "r²SCAN": 4.83}, "at the conduction edge": {"HSE06": 4.66, "HISS": 4.81, "r²SCAN": 4.83}}, "against 2 separate atoms of interstitial H, as found at one place 4.3 Å into the amorphous Si₄O₅N₂": {"at the valence edge, where HSE06 gives that the charge +1": {"HSE06": 1.36, "r²SCAN": 2.09}, "at mid-gap, where HSE06 gives that the charge +1": {"HSE06": 2.49, "r²SCAN": 2.67}, "at the conduction edge, where HSE06 gives that the charge −1": {"HSE06": 1.73, "r²SCAN": 1.91}}}, "reaction_energy_at_mid-gap_eV": {"exchanging atoms with H₂ molecules": {"HSE06": -0.13, "HISS": -0.29, "r²SCAN": -0.16}}, "effect on the gap of Si": {"bare, it is neutral across the gap; with the passivant, it is neutral across the gap": ["HSE06", "HISS", "TASK", "r²SCAN"]}, "lowest_held_charges_as_the_Fermi_level_rises_through_that_gap": {"bare": {"HSE06": ["0"], "HISS": ["0"], "TASK": ["0"], "r²SCAN": ["0"]}, "passivated": {"HSE06": ["0"], "HISS": ["0"], "TASK": ["0"], "r²SCAN": ["0"]}}, "charge_transition_levels_eV": {"bare": "No deep level was found.", "passivated": {"+2/+1, which are never the lowest together in HSE06": {"HSE06": 0.9, "HISS": 1.02, "TASK": 0.02, "r²SCAN": 0.48}, "+2/0": {"HSE06": -0.22, "HISS": -0.16, "TASK": -0.92, "r²SCAN": -0.55}, "+1/0, which are never the lowest together in HSE06": {"HSE06": -1.34, "HISS": -1.33, "TASK": -1.86, "r²SCAN": -1.57}}}, "agreement_of_the_functionals": {"spread_of_the_binding_energy_at_mid-gap": "0.17 eV, or 4% of HSE06's binding energy", "all_give_the_reaction_with_the_elements_one_sign": true}, "bare_at_mid-gap_in_HSE06": [{"charge": "0", "net_spin_moment_mu_B": 0, "atoms": [{"atom": "Si178", "bonds_angstrom": {"N128": 1.719, "N136": 1.724, "N131": 1.733, "Si176": 2.43}, "bond_angles_degrees": [90.7, 104.0, 104.8, 109.3, 110.6, 133.8], "iao_charge": 1.08, "iao_charge_in_the_clean_stack": 1.58}, {"atom": "Si176", "bonds_angstrom": {"O191": 1.684, "O206": 1.694, "N135": 1.751, "Si178": 2.43}, "bond_angles_degrees": [90.7, 110.2, 110.3, 110.6, 111.8, 121.2], "iao_charge": 1.3, "iao_charge_in_the_clean_stack": 1.74}], "distances_across_the_defect_angstrom": {"Si178–Si176": 2.43}, "new_bonds_angstrom": {"Si176–Si178": 2.43}, "largest_move_of_a_host_atom_angstrom": {"within 5 Å": 0.45, "beyond": 0.12}, "included_correction_for_periodic_images_eV": 0.0}], "passivated_in_HSE06": [{"charge": "+2", "net_spin_moment_mu_B": 0, "atoms": [{"atom": "H237", "bonds_angstrom": {"N131": 1.038}, "iao_charge": 0.33}, {"atom": "H238", "bonds_angstrom": {"N128": 1.025}, "iao_charge": 0.34}, {"atom": "Si178", "bonds_angstrom": {"N136": 1.699, "N131": 1.794, "N128": 1.821, "Si176": 2.44}, "bond_angles_degrees": [91.5, 102.8, 103.4, 105.0, 105.6, 142.4], "iao_charge": 1.03, "iao_charge_in_the_clean_stack": 1.58}, {"atom": "Si176", "bonds_angstrom": {"O191": 1.655, "O206": 1.676, "N135": 1.743, "Si178": 2.44}, "bond_angles_degrees": [89.8, 108.9, 110.1, 112.7, 115.0, 117.7], "iao_charge": 1.39, "iao_charge_in_the_clean_stack": 1.74}], "distances_across_the_defect_angstrom": {"Si178–Si176": 2.44}, "new_bonds_angstrom": {"N128–H238": 1.03, "N131–H237": 1.04, "Si176–Si178": 2.44}, "largest_move_of_a_host_atom_angstrom": {"within 5 Å": 0.37, "beyond": 0.1}, "included_correction_for_periodic_images_eV": 0.46}, {"charge": "+1", "net_spin_moment_mu_B": 1, "atoms": [{"atom": "H237", "bonds_angstrom": {"Si176": 1.466}, "iao_charge": -0.16}, {"atom": "H238", "bonds_angstrom": {"N143": 1.022}, "iao_charge": 0.35}, {"atom": "Si178", "bonds_angstrom": {"N136": 1.692, "N128": 1.704, "N131": 1.737}, "bond_angles_degrees": [91.3, 105.9, 122.3], "iao_charge": 1.08, "iao_charge_in_the_clean_stack": 1.58}, {"atom": "Si176", "bonds_angstrom": {"H237": 1.466, "O191": 1.678, "O206": 1.682, "N135": 1.789}, "bond_angles_degrees": [103.9, 103.9, 108.8, 109.1, 112.2, 118.8], "iao_charge": 1.45, "iao_charge_in_the_clean_stack": 1.74}], "distances_across_the_defect_angstrom": {"Si178–Si176": 3.16}, "new_bonds_angstrom": {"N143–H238": 1.02, "Si176–H237": 1.47}, "largest_move_of_a_host_atom_angstrom": {"within 5 Å": 0.82, "beyond": 0.29}, "hirshfeld_spins": {"Si178": 0.47, "N128": 0.09, "Si176": 0.08}, "hyperfine_couplings_MHz": [{"atom": "Si178", "isotope": "Si-29", "isotropic": -705.3, "principal_values": [-818.2, -650.2, -647.3]}, {"atom": "Si176", "isotope": "Si-29", "isotropic": -146.6, "principal_values": [-157.8, -141.3, -140.7]}, {"atom": "H237", "isotope": "H-1", "isotropic": 47.5, "principal_values": [33.8, 38.0, 70.7]}, {"atom": "N128", "isotope": "N-14", "isotropic": 44.9, "principal_values": [40.1, 40.8, 53.8]}], "localised_orbitals": [{"eV": -0.26, "spin": "up", "filling": 1.0, "share_on_the_near_atoms": 0.51, "largest_shares": {"Si178": 0.21, "N136": 0.08, "H237": 0.07, "N128": 0.06}}], "included_correction_for_periodic_images_eV": 0.08}, {"charge": "0", "net_spin_moment_mu_B": 0, "atoms": [{"atom": "H237", "bonds_angstrom": {"Si178": 1.477}, "iao_charge": -0.18}, {"atom": "H238", "bonds_angstrom": {"Si176": 1.462}, "iao_charge": -0.18}, {"atom": "Si178", "bonds_angstrom": {"H237": 1.477, "N128": 1.689, "N136": 1.698, "N131": 1.719}, "bond_angles_degrees": [92.2, 106.6, 109.6, 111.9, 117.9, 118.0], "iao_charge": 1.3, "iao_charge_in_the_clean_stack": 1.58}, {"atom": "Si176", "bonds_angstrom": {"H238": 1.462, "O206": 1.662, "O191": 1.663, "N135": 1.772}, "bond_angles_degrees": [97.6, 101.9, 108.0, 111.7, 113.4, 121.5], "iao_charge": 1.46, "iao_charge_in_the_clean_stack": 1.74}], "distances_across_the_defect_angstrom": {"Si178–Si176": 3.59}, "new_bonds_angstrom": {"Si176–H238": 1.46, "Si178–H237": 1.48}, "largest_move_of_a_host_atom_angstrom": {"within 5 Å": 0.66, "beyond": 0.09}, "included_correction_for_periodic_images_eV": 0.0, "near_atoms_angstrom": {"Si176": [0.6, 0.26, 0.87], "H237": [-0.91, -0.28, -0.94], "O191": [0.92, -1.27, 0.3], "O206": [1.0, 1.61, 0.0], "N135": [-1.0, 0.35, 1.63], "H238": [1.6, 0.4, 1.92], "Si178": [-2.12, 0.39, -1.47], "Si179": [-2.74, 0.11, 1.3], "Si180": [1.64, -2.52, -0.51], "O222": [1.78, -1.9, -2.0], "N128": [-3.34, 0.37, -0.29], "N131": [-1.98, 2.02, -1.99], "Si173": [-0.89, 0.6, 3.35], "O202": [-1.67, -3.08, 0.44], "H144": [1.23, -0.37, 3.35], "O224": [1.16, 2.43, -2.39], "Si109": [1.47, -1.18, -3.45], "N136": [-2.52, -0.15, -3.03], "N143": [0.5, -0.14, 4.02], "Si116": [-2.28, 1.5, -3.65], "O194": [2.94, 2.49, 3.92]}}], "hydrogen's_vibrations_in_r²SCAN": {"charge": "0", "stretches_with_only_that_bond's_atoms_moving_per_cm": [{"bond": "Si176–H238", "length_angstrom": 1.462, "with_H": {"harmonic": 2314, "anharmonic_fundamental": 2244}, "with_D": {"harmonic": 1665, "anharmonic_fundamental": 1629}}], "harmonic_modes_of_its_H_with_all_other_atoms_held_per_cm": [736, 840, 887, 1042, 2224, 2284], "their_zero_point_energy_eV": {"H": 0.497, "D": 0.351}}, "higher_forms_with_the_passivant": {"charge +2": {"HSE06": [{"eV_higher": 0.25, "net_spin_moment_mu_B": 0, "new_bonds_angstrom": {"N143–H238": 1.02, "Si176–H237": 1.6, "Si178–H237": 1.7}}], "r²SCAN": [{"eV_higher": 0.14, "net_spin_moment_mu_B": 0, "new_bonds_angstrom": {"N143–H238": 1.02, "Si176–H237": 1.6, "Si178–H237": 1.71}}, {"eV_higher": 0.33, "net_spin_moment_mu_B": 0, "new_bonds_angstrom": {"N131–H238": 1.04, "N135–H237": 1.03, "Si176–Si178": 2.45}}, {"eV_higher": 0.73, "net_spin_moment_mu_B": 0, "new_bonds_angstrom": {"N135–H238": 1.03, "N136–H237": 1.03, "Si176–Si178": 2.44}}, {"eV_higher": 1.01, "net_spin_moment_mu_B": 0, "new_bonds_angstrom": {"N128–H237": 1.03, "Si176–Si178": 2.41, "O191–H238": 0.97}}]}, "charge 0": {"r²SCAN": [{"eV_higher": 0.18, "net_spin_moment_mu_B": 0, "new_bonds_angstrom": {"Si176–H238": 1.45, "Si178–H237": 1.47}}, {"eV_higher": 2.22, "net_spin_moment_mu_B": 0, "new_bonds_angstrom": {"N143–H238": 1.02, "Si176–H237": 1.46, "Si178–Si179": 2.22}}]}}, "run_times": ["r²SCAN relaxation in our DFT code, 34 runs (235 to 237 atoms): 60 to 495 s each on 16 vCPUs (AMD EPYC, Intel Xeon).", "search of the defect's forms with the learned potential PET-MAD, 6 runs (235 to 237 atoms): 193 to 648 s each on 16 vCPUs (AMD EPYC, Intel Xeon).", "r²SCAN single point with a search for lower states in our DFT code, 5 runs (235 to 237 atoms): 89 to 322 s each on 16 vCPUs (AMD EPYC, Intel Xeon).", "r²SCAN rough single points on the proposed forms in our DFT code, 16 runs (235 to 237 atoms): 29 to 231 s each on 16 vCPUs (AMD EPYC, AMD EPYC 9755, Intel Xeon).", "relaxations with a learned potential, and not DFT, 15 runs (235 to 237 atoms): 4 to 14 s each on one shared H100.", "HSE06 relaxation in our DFT code, 2 runs (235 to 236 atoms): 245 to 283 s each on 16 vCPUs (AMD EPYC).", "HSE06 single point with a search for lower states in our DFT code, 4 runs (236 to 237 atoms): 29 to 33 s each on one H200.", "HSE06 single point with a search for lower states in our DFT code (235 atoms): 755 s on 32 vCPUs (Intel Xeon).", "HISS single point with a search for lower states in our DFT code (235 atoms): 775 s on 32 vCPUs (AMD EPYC 9755).", "HISS single point with a search for lower states in our DFT code (236 atoms): 48 s on one H200.", "TASK single point with a search for lower states in our DFT code, 2 runs (235 to 236 atoms): 90 to 252 s each on 16 vCPUs (AMD EPYC, AMD EPYC 9755).", "r²SCAN relaxation in our DFT code, 21 runs (237 atoms): 10 to 29 s each on one H100.", "r²SCAN single point with a search for lower states in our DFT code, 4 runs (237 atoms): 10 to 18 s each on one H100.", "HSE06 relaxation in our DFT code, 4 runs (237 atoms): 14 to 22 s each on one H100.", "HSE06 single point with a search for lower states in our DFT code, 3 runs (237 atoms): 29 to 46 s each on one H100.", "HISS single point with a search for lower states in our DFT code, 3 runs (237 atoms): 45 to 55 s each on one H100.", "TASK single point with a search for lower states in our DFT code, 3 runs (237 atoms): 11 to 14 s each on one H100.", "r²SCAN displacements of hydrogen in our DFT code (237 atoms): 684 s on 16 vCPUs (AMD EPYC 9755).", "HSE06 relaxation in our DFT code, 4 runs (237 atoms): 14 to 27 s each on one H200."]}